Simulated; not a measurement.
{"material": "amorphous SiO₂/largely crystalline HfO₂ with an oxide layer of 75% Ge and 25% Pm", "family": "dipole layers between amorphous silica and largely crystalline hafnia", "design": {"dopant": "Ge", "codopant": "Pm", "share": 25}, "added_cations_1e14_per_cm2": {"Ge": 5.44, "Pm": 1.81}, "method": "Learned potentials made this structure. NEP89 quenched the two films, and PET-MAD relaxed them, and then, with every mass set to 25 u, melted the middle of the stack at 5000 K, held it at 3200 K for 4.5 ps, cooled it to 1400 K in 9 ps and then to 100 K, and relaxed it. r²SCAN in our DFT code at 500 eV (PAW, Γ point, dipole correction) then relaxed it for up to 12 steps, towards 0.12 eV/Å. Atoms tagged 0 stayed where the potentials put them, and those tagged 2 moved as one body. The undoped stacks' and crystalline oxides' values were calculated beforehand in our DFT code, with the same PAW files. A threshold shift is the vacuum step of a blank, which is the same stack with a layer of HfO₂, less this stack's. The learned potential is poor for open 4f shells, so it melted La in place of Pm, and only the DFT relaxation tells the two apart. There Pm is trivalent, with its 4f electrons held in the core, so their levels are left out of the gap.", "check_against_measurements": "This method missed its check: for six elements, differences between mean shifts were 0.32 V off, where 0.25 was allowed and predicting no change gives 0.44. That supports a large change's direction, and not its size. The other quantities are unchecked. No measured shift was compared for Ge. No measured shift was compared for Pm.", "limits": "There is no silicon channel, gate metal or fixed charge, and the layer was put at the interface by hand. The potentials have no explicit long-range electrostatics. PET-MAD's energies favour large dipoles more than r²SCAN's do, so it probably exaggerates differences between layers. The slab's free faces can set its gap. The melt's height is fixed by an assumed volume for each oxide, which the added thickness mostly repeats.", "note": "This is one small glass. Its step scatters from glass to glass by 0.6 to 1.2 V, depending on the layer, so only the mean of many is a prediction. A state's shares are as our DFT code divides it among the atoms, and another division would give other shares.", "caution": "Some of these results are doubtful; see the notes after them.", "zero_of_the_shifts": "The blank only adds HfO₂ to HfO₂, which should shift nothing, yet its vacuum step lies 0.26 ± 0.05 V from that of the stack with no layer, for an unknown cause. So the zero of these shifts is unsure by about that much, and those from the blank were mostly more negative than the measured ones. This layer's mean shift is negative from the blank and positive from the stack with no layer, so the calculation doesn't show which way it moves a threshold.", "threshold_shift_of_all_cells_V": {"mean": -0.128, "standard_error": 0.075, "cells": 126, "mean_from_the_stack_with_no_layer": 0.147}, "r2SCAN": {"vacuum_step_hafnia_less_silica_eV": -1.61, "slab_gap_eV": 4.316, "highest_filled_state_shares": {"O": 0.95, "Si": 0.01, "Hf": 0.01, "Pm": 0.01, "Ge": 0.01}, "lowest_empty_state_shares": {"O": 0.59, "Si": 0.03, "Hf": 0.18, "Pm": 0.02, "Ge": 0.19}, "threshold_shift_V": -0.393, "largest_force_left_eV_per_angstrom": 0.077, "dopants": {"Ge": {"effective_coordination_number": 4.1, "oxygen_bond_angstrom": 1.765, "share_of_its_oxygens_on_Si": 0.26, "share_of_its_oxygens_on_Hf": 0.65}, "Pm": {"effective_coordination_number": 4.95, "oxygen_bond_angstrom": 2.343, "share_of_its_oxygens_on_Si": 0.45, "share_of_its_oxygens_on_Hf": 0.55}}, "Si_O_Si_bridges": 43, "oxygens_on_one_Si": 10, "O_O_bonds": 0}, "structure_from_the_learned_potentials": {"cell_angstrom": [10.5, 10.5, 30.0], "elements": "O O Si O Si Si Si O O O O Si O O O O O O O Si O Si O Si O Si Si O O Si O Si O O O O O Si O O Si O Si Si O O Si O O O O Si Si O O O Si O Si O O O O O O O O Si O Si Si O Hf O O Hf O Hf O O Hf O Hf O O O O O Hf Hf O O Hf O O O O Hf O O Hf O O O O O O O Hf Hf O O O O Hf O Hf O Hf Hf O O Hf Hf Hf O O Hf O O Hf O Hf O O O O Hf O Hf O O O O O O Pm O Ge Pm Ge O O O O O O O Ge Ge Ge O O O Ge O O", "tags": "01110001101101101001010101101101101111000100010111111011000110001001110122111111122221211221121121211211112212212122222112221121222221112211212111111111111111111111111", "positions_angstrom": [[1.367, 3.552, 9.336], [1.142, 4.68, 11.653], [6.926, 4.757, 9.889], [3.918, 0.627, 11.951], [2.68, 0.043, 7.541], [1.785, 3.06, 7.839], [7.221, 2.867, 6.224], [7.449, 0.183, 14.759], [8.7, 8.782, 11.124], [1.906, 1.447, 7.772], [6.185, 9.696, 11.693], [4.613, 9.656, 12.092], [5.672, 4.278, 8.928], [1.26, 8.542, 14.095], [4.726, 4.799, 13.377], [3.459, 10.0, 8.887], [1.511, 4.815, 17.192], [0.466, 3.497, 6.914], [2.461, 7.602, 8.866], [2.7, 1.485, 12.589], [6.526, 1.433, 5.823], [1.413, 7.179, 14.947], [8.234, 2.994, 7.577], [7.558, 9.917, 10.862], [9.153, 5.465, 6.847], [6.074, 5.603, 12.877], [8.468, 2.44, 11.316], [6.089, 9.77, 7.057], [9.956, 2.737, 10.832], [8.74, 10.19, 15.653], [8.081, 5.749, 9.165], [10.33, 8.764, 11.082], [1.834, 2.044, 11.371], [5.876, 3.805, 6.437], [1.731, 2.115, 16.824], [0.304, 7.25, 11.525], [6.361, 5.462, 11.272], [0.954, 3.281, 10.844], [10.291, 7.312, 8.16], [7.688, 7.738, 7.635], [4.943, 3.433, 7.748], [8.816, 0.475, 17.061], [8.811, 6.591, 7.968], [9.366, 3.856, 6.694], [3.839, 0.305, 6.393], [3.873, 8.605, 11.057], [5.399, 0.698, 6.789], [7.189, 4.913, 13.937], [9.322, 5.296, 12.618], [6.048, 7.082, 13.449], [3.203, 6.438, 18.814], [0.319, 5.864, 12.399], [8.652, 4.226, 13.664], [5.242, 8.067, 8.847], [7.523, 3.355, 10.405], [3.066, 2.809, 13.428], [3.756, 8.474, 9.418], [8.5, 3.417, 5.305], [6.584, 8.789, 8.224], [4.44, 9.325, 13.68], [0.928, 6.052, 13.903], [1.533, 9.385, 7.244], [3.312, 3.668, 7.538], [7.314, 9.8, 9.273], [8.114, 0.883, 11.186], [0.505, 9.265, 9.637], [5.182, 1.82, 7.98], [0.724, 9.996, 13.714], [8.362, 2.826, 12.887], [4.327, 3.448, 14.165], [1.046, 8.33, 8.423], [0.237, 9.878, 12.179], [8.512, 9.628, 23.161], [5.014, 0.563, 24.688], [5.684, 5.23, 17.132], [2.822, 8.115, 17.311], [1.548, 1.543, 20.901], [4.913, 5.3, 19.308], [8.702, 6.836, 20.761], [8.505, 1.532, 20.643], [10.27, 2.528, 20.642], [10.259, 5.495, 22.879], [1.507, 4.376, 23.165], [3.262, 0.24, 22.876], [3.26, 5.487, 22.87], [8.665, 9.38, 20.976], [10.262, 0.245, 22.868], [7.033, 2.584, 16.167], [1.524, 5.227, 19.285], [6.762, 6.963, 24.261], [1.51, 0.562, 24.689], [9.433, 8.72, 18.613], [5.104, 10.431, 19.446], [1.507, 3.004, 24.639], [1.664, 4.079, 20.993], [10.462, 0.836, 19.199], [5.006, 3.005, 24.643], [8.733, 5.336, 19.275], [3.259, 2.961, 22.683], [6.77, 9.092, 19.149], [6.746, 2.601, 20.54], [8.509, 5.815, 24.695], [1.543, 6.812, 20.756], [1.525, 9.436, 21.037], [1.502, 8.979, 18.706], [3.206, 3.77, 18.8], [10.26, 8.218, 22.682], [6.76, 8.216, 22.678], [6.83, 7.745, 20.618], [10.261, 6.965, 24.267], [5.011, 5.814, 24.684], [4.914, 6.808, 20.759], [10.262, 2.969, 22.681], [6.791, 6.014, 19.422], [3.262, 6.96, 24.258], [3.261, 8.213, 22.674], [10.262, 1.712, 24.263], [6.762, 0.244, 22.871], [6.762, 1.71, 24.266], [3.293, 2.582, 20.597], [8.412, 4.061, 20.939], [8.512, 0.562, 24.689], [1.511, 9.627, 23.16], [3.261, 1.71, 24.267], [10.35, 8.001, 20.441], [4.888, 4.119, 21.004], [8.51, 8.257, 24.634], [3.258, 7.928, 20.538], [5.01, 8.255, 24.632], [8.513, 3.004, 24.636], [5.01, 4.372, 23.164], [6.762, 5.491, 22.873], [8.511, 4.379, 23.166], [8.584, 8.577, 15.932], [6.728, 1.096, 18.997], [8.431, 6.324, 17.287], [1.513, 8.255, 24.633], [5.012, 9.626, 23.16], [5.037, 1.513, 20.873], [8.429, 10.475, 19.183], [1.513, 5.814, 24.69], [4.022, 8.83, 18.831], [6.756, 2.965, 22.686], [10.434, 6.474, 18.888], [0.605, 7.502, 16.399], [2.835, 6.927, 15.612], [10.043, 2.736, 16.778], [10.069, 10.495, 14.757], [4.189, 9.655, 15.371], [6.556, 6.97, 15.656], [1.567, 0.102, 19.599], [4.972, 9.339, 21.098], [2.638, 9.71, 16.142], [8.177, 3.773, 18.072], [5.763, 3.392, 18.874], [4.881, 8.369, 16.371], [10.397, 3.846, 19.136], [3.182, 0.839, 19.237], [9.554, 7.638, 17.23], [6.587, 3.75, 17.365], [6.264, 1.397, 15.162], [5.542, 2.363, 13.928], [1.889, 0.6, 13.679], [3.98, 3.638, 15.768], [2.671, 3.528, 16.972], [9.461, 3.959, 14.999], [4.97, 0.607, 16.01]]}, "structure_after_r2SCAN": {"cell_angstrom": [10.5, 10.5, 30.0], "elements": "O O Si O Si Si Si O O O O Si O O O O O O O Si O Si O Si O Si Si O O Si O Si O O O O O Si O O Si O Si Si O O Si O O O O Si Si O O O Si O Si O O O O O O O O Si O Si Si O Hf O O Hf O Hf O O Hf O Hf O O O O O Hf Hf O O Hf O O O O Hf O O Hf O O O O O O O Hf Hf O O O O Hf O Hf O Hf Hf O O Hf Hf Hf O O Hf O O Hf O Hf O O O O Hf O Hf O O O O O O Pm O Ge Pm Ge O O O O O O O Ge Ge Ge O O O Ge O O", "tags": "01110001101101101001010101101101101111000100010111111011000110001001110122111111122221211221121121211211112212212122222112221121222221112211212111111111111111111111111", "positions_angstrom": [[1.367, 3.552, 9.336], [1.262, 4.663, 11.614], [6.964, 4.728, 9.869], [4.117, 0.67, 11.783], [2.68, 0.043, 7.541], [1.785, 3.06, 7.839], [7.221, 2.867, 6.224], [7.776, 0.179, 14.519], [8.763, 8.775, 11.126], [1.906, 1.447, 7.772], [6.278, 9.638, 11.668], [4.708, 9.665, 12.002], [5.672, 4.278, 8.928], [1.567, 8.566, 13.917], [4.952, 4.82, 13.314], [3.459, 10.0, 8.887], [1.96, 4.843, 16.956], [0.466, 3.497, 6.914], [2.461, 7.602, 8.866], [2.914, 1.52, 12.451], [6.526, 1.433, 5.823], [1.746, 7.196, 14.741], [8.234, 2.994, 7.577], [7.629, 9.905, 10.843], [9.153, 5.465, 6.847], [6.288, 5.644, 12.87], [8.518, 2.43, 11.294], [6.089, 9.77, 7.057], [10.035, 2.707, 10.895], [9.032, 10.211, 15.459], [8.081, 5.749, 9.165], [10.385, 8.76, 11.077], [1.959, 2.036, 11.29], [5.876, 3.805, 6.437], [2.033, 2.101, 16.623], [0.382, 7.246, 11.468], [6.507, 5.451, 11.268], [1.025, 3.258, 10.844], [10.291, 7.312, 8.16], [7.688, 7.738, 7.635], [4.943, 3.433, 7.748], [9.118, 0.511, 16.857], [8.811, 6.591, 7.968], [9.366, 3.856, 6.694], [3.839, 0.305, 6.393], [3.895, 8.606, 11.043], [5.399, 0.698, 6.789], [7.403, 4.963, 13.976], [9.453, 5.291, 12.57], [6.314, 7.129, 13.413], [3.642, 6.386, 18.577], [0.445, 5.858, 12.33], [8.828, 4.209, 13.633], [5.242, 8.067, 8.847], [7.59, 3.32, 10.34], [3.296, 2.847, 13.274], [3.756, 8.474, 9.418], [8.5, 3.417, 5.305], [6.584, 8.789, 8.224], [4.512, 9.342, 13.566], [1.117, 6.072, 13.79], [1.533, 9.385, 7.244], [3.312, 3.668, 7.538], [7.314, 9.8, 9.273], [8.174, 0.873, 11.172], [0.505, 9.265, 9.637], [5.182, 1.82, 7.98], [0.996, 10.014, 13.592], [8.386, 2.848, 12.853], [4.596, 3.416, 14.002], [1.046, 8.33, 8.423], [0.334, 9.888, 12.133], [8.981, 9.567, 22.886], [5.483, 0.503, 24.413], [6.096, 5.247, 16.877], [3.176, 8.036, 17.102], [1.981, 1.486, 20.642], [5.361, 5.26, 19.047], [9.15, 6.792, 20.486], [8.938, 1.494, 20.379], [10.708, 2.479, 20.367], [10.728, 5.435, 22.605], [1.976, 4.316, 22.89], [3.731, 0.179, 22.602], [3.729, 5.427, 22.595], [9.101, 9.326, 20.717], [10.731, 0.184, 22.594], [7.39, 2.589, 15.857], [1.946, 5.182, 19.031], [7.23, 6.903, 23.987], [1.978, 0.501, 24.414], [9.834, 8.696, 18.357], [5.523, 10.381, 19.174], [1.976, 2.943, 24.364], [2.095, 4.018, 20.727], [10.885, 0.788, 18.938], [5.475, 2.945, 24.368], [9.169, 5.297, 18.998], [3.728, 2.901, 22.408], [7.195, 9.04, 18.868], [7.166, 2.555, 20.26], [8.977, 5.755, 24.42], [1.985, 6.762, 20.501], [1.997, 9.393, 20.78], [1.868, 8.91, 18.488], [3.63, 3.704, 18.554], [10.729, 8.158, 22.407], [7.229, 8.156, 22.404], [7.28, 7.702, 20.349], [10.73, 6.905, 23.992], [5.48, 5.754, 24.409], [5.373, 6.75, 20.503], [10.731, 2.908, 22.406], [7.236, 5.979, 19.155], [3.73, 6.9, 23.983], [3.73, 8.152, 22.399], [10.731, 1.651, 23.988], [7.231, 0.184, 22.596], [7.23, 1.649, 23.992], [3.723, 2.518, 20.335], [8.871, 4.01, 20.654], [8.981, 0.502, 24.414], [1.98, 9.566, 22.886], [3.73, 1.65, 23.992], [10.805, 7.958, 20.167], [5.361, 4.053, 20.73], [8.979, 8.197, 24.36], [3.712, 7.864, 20.294], [5.479, 8.195, 24.357], [8.982, 2.943, 24.362], [5.479, 4.312, 22.889], [7.23, 5.431, 22.598], [8.98, 4.318, 22.892], [8.897, 8.592, 15.717], [7.143, 1.054, 18.752], [8.828, 6.318, 17.022], [1.982, 8.195, 24.358], [5.481, 9.566, 22.886], [5.465, 1.459, 20.598], [8.838, 10.44, 18.947], [1.982, 5.754, 24.416], [4.402, 8.793, 18.602], [7.225, 2.905, 22.411], [10.863, 6.423, 18.641], [0.986, 7.514, 16.206], [3.193, 6.947, 15.339], [10.366, 2.634, 16.592], [10.41, 10.553, 14.678], [4.526, 9.652, 15.258], [6.943, 6.999, 15.548], [1.996, 0.05, 19.331], [5.448, 9.28, 20.824], [3.0, 9.711, 16.065], [8.604, 3.762, 17.749], [6.215, 3.367, 18.584], [5.261, 8.337, 16.178], [10.831, 3.773, 18.834], [3.604, 0.796, 18.965], [9.919, 7.647, 16.969], [7.001, 3.757, 17.063], [6.583, 1.402, 14.895], [5.765, 2.305, 13.672], [2.155, 0.606, 13.539], [4.366, 3.516, 15.623], [3.022, 3.474, 16.773], [9.758, 3.868, 14.863], [5.369, 0.587, 15.838]]}, "notes_on_the_results": {"known_limit": "Where our DFT code holds a lanthanide's 4f shell in the core, it uses pslibrary's PAW files with an added f projector. That projector was set by agreement with VASP, so a repeat in VASP isn't wholly independent. "}, "run_times": ["melt and quench of 2 cells with the learned potential PET-MAD, 64 runs (167 atoms): 2,065 to 4,726 s each on 4 vCPUs (AMD EPYC, Intel Xeon).", "r²SCAN relaxation in our DFT code, 127 runs (167 atoms): 105 to 1,175 s each on 16 vCPUs (AMD EPYC, Intel Xeon).", "HSE06 single point in our DFT code, 4 runs (167 atoms): 451 to 855 s each on 16 vCPUs (AMD EPYC)."]}